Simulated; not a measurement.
{"formula": "Rb2Pd3S4", "space_group": "Fmmm", "property": "lattice thermal conductivity", "of": {"temperature_K": 300}, "method": {"name": "the phonons' Boltzmann equation with three-phonon, four-phonon and isotope scattering, and wave-like tunnelling between branches, on forces from r²SCAN", "program": "The DFT code, phono3py 4.13 and FourPhonon 1.3, with our own scripts for the force constants", "known_error": "In our test of r²SCAN near 300 K on 44 crystals that are bonded in three dimensions, it lay typically 13% above single crystals' measured values and 50% above polycrystals', and one in ten was off by a factor of 2."}, "notes": ["The crystal is taken as perfectly ordered, and any mixing of its elements on one kind of site, as in a solid solution, would usually lower the conductivity, and greatly if their masses differ widely.", "The conductivity is a mean over directions, for the perfect lattice as it is at 0 K, whether or not that survives to this temperature.", "The force constants were fitted to the forces in 132 randomly displaced supercells, with Born charges found by perturbation theory with r²SCAN.", "The strongest bonds set the cubic forces' share, which says little of a loosely held atom.", "The carriers' medians are weighted by the heat that each mode carries, and that of the free path needn't be the product of the other two. These medians follow whichever modes still carry the heat, so more scattering can raise them.", "The carriers' speed along a direction is only its part that way, and the figures that name no direction are of the mean.", "Branches are counted from the lowest at each wavevector.", "The phonons' mesh has 1,100 wavevectors, and a listed mode's share of the heat is that of all its equivalent wavevectors together. The modes nearest Γ also stand for the longer waves that the mesh misses, so their shares, and those of the lowest frequencies, depend on the mesh. The four-phonon rates are sampled at random, so the lifetime and share of a mode that is scattered mostly that way can be far off.", "Tunnelling between branches is in the conductivity, and is left out of the shares of the heat and of the medians.", "An element's sites are numbered in the order in which the structure lists them.", "Wavevectors q are in the reciprocal axes of the conventional cell.", "The remaining notes are on the crystal's structure and ground state.", "The gap in r²SCAN is typically 20 to 30% too narrow, by our tests."], "structure": {"cell": {"a": 6.27, "b": 10.602, "c": 13.542}, "sites": [["Rb", "8i", 0, 0, 0.3412], ["Pd", "4a", 0, 0, 0], ["Pd", "8e", 0.25, 0.25, 0], ["S", "16m", 0, 0.168, 0.1135]], "relaxed_in": "r²SCAN", "starting_structure": "a calculated one from the Materials Project"}, "values": {"conductivity_W_per_m_K": 2.2, "conductivity_by_axis_W_per_m_K": {"a": 3.2, "b": 2.9, "c": 0.43}, "isotopically_pure_conductivity_W_per_m_K": 2.3, "conductivity_in_100_nm_grains_W_per_m_K": 1.9, "conductivity_by_axis_within_one_100_nm_grain_W_per_m_K": {"a": 2.9, "b": 2.6, "c": 0.33}, "frequency_below_which_heat_is_carried_in_100_nm_grains_cm-1": {"50%": 89, "90%": 159}, "percent_of_heat_by_the_lowest_three_branches_in_100_nm_grains": 37, "lattice_thermal_diffusivity_mm2_per_s": 1.4, "isochoric_heat_capacity_MJ_per_m3_K": 1.54, "heat_carriers": {"median_free_path_nm": 8.9, "median_speed_km_per_s": 1.7, "median_lifetime_ps": 5.5, "percent_of_heat_capacity_that_carries_half_the_heat": 7.4}, "heat_carriers_along_the_best_direction": {"median_speed_km_per_s": 1.5, "median_lifetime_ps": 5.5, "percent_of_heat_capacity_that_carries_half_the_heat": 4.6}, "heat_carriers_along_the_worst_direction": {"median_speed_km_per_s": 0.95, "median_lifetime_ps": 11, "percent_of_heat_capacity_that_carries_half_the_heat": 0.32}, "frequency_below_which_heat_is_carried_cm-1": {"50%": 85, "90%": 155}, "percent_of_heat_by_frequency_cm-1": {"0 to 20": 8, "20 to 40": 22, "40 to 60": 13, "60 to 80": 4, "80 to 100": 16, "100 to 120": 12, "120 to 140": 13, "140 to 160": 4, "160 to 180": 5, "over 180": 4}, "percent_of_heat_by_branch": {"1": 12, "2": 14, "3": 15, "4": 1, "5": 1, "6": 1, "7 to 27": 56}, "modes_that_carry_the_most_heat": [{"branch": 3, "at": "q = (0, 1/5, 0)", "equivalent_wavevectors": 2, "frequency_cm-1": 23, "speed_km_per_s": 3.6, "lifetime_ps": 30, "percent_of_heat": 1.4}, {"branch": 3, "at": "q = (1/11, 1/5, 1/5)", "equivalent_wavevectors": 8, "frequency_cm-1": 29, "speed_km_per_s": 3.2, "lifetime_ps": 14, "percent_of_heat": 1.4}, {"branch": 3, "at": "q = (1/11, 1/5, 0)", "equivalent_wavevectors": 4, "frequency_cm-1": 28, "speed_km_per_s": 3.4, "lifetime_ps": 21, "percent_of_heat": 1.4}, {"branch": 3, "at": "q = (0, 1/5, 1/5)", "equivalent_wavevectors": 4, "frequency_cm-1": 25, "speed_km_per_s": 3.3, "lifetime_ps": 16, "percent_of_heat": 1.0}, {"branch": 3, "at": "q = (1/11, 0, 1/5)", "equivalent_wavevectors": 4, "frequency_cm-1": 19, "speed_km_per_s": 3.1, "lifetime_ps": 20, "percent_of_heat": 0.9}, {"branch": 3, "at": "q = (0, 0, 1/5)", "equivalent_wavevectors": 2, "frequency_cm-1": 12, "speed_km_per_s": 2.4, "lifetime_ps": 56, "percent_of_heat": 0.8}, {"branch": 3, "at": "q = (1/11, 0, 0)", "equivalent_wavevectors": 2, "frequency_cm-1": 17, "speed_km_per_s": 3.5, "lifetime_ps": 22, "percent_of_heat": 0.7}, {"branch": 3, "at": "q = (2/11, 1/5, 1/5)", "equivalent_wavevectors": 8, "frequency_cm-1": 40, "speed_km_per_s": 2.9, "lifetime_ps": 9.1, "percent_of_heat": 0.6}], "heat_capacity_weighted_anharmonic_linewidth_percent_of_frequency": 1.7, "cubic_forces_at_classical_thermal_displacements_percent_of_harmonic": 21, "four_phonon_percent_of_heat_carrying_phonons_scattering": 17, "tunnelling_percent_of_conductivity": 4}, "ground_state": {"method": "r²SCAN", "program": "dft", "energy_above_hull_meV_per_atom": 0, "magnetic_order": "none"}, "notes_on_the_results": {"notes": ["The conductivity would be 26% higher without four-phonon scattering, and 2% lower in the relaxation-time approximation.", "Our own correction for the longest sound waves, which phono3py's mesh samples poorly, gives 4% of the conductivity.", "The grains' walls are taken to scatter every phonon. The conductivity in grains includes 0.09 W/(m K) of tunnelling, which was calculated again with the walls' scattering added to the modes' widths. The values by axis within one grain include tunnelling.", "Tunnelling isn't calculated again for the mean values without four-phonon scattering and with one isotope of each element, but is held at 0.09 W/(m K).", "By the fitted force constants, the lowest optical mode at Γ is 53 cm⁻¹, moving the atoms mostly along b, with 100% of its kinetic energy on Rb; and the lowest mode of the waves that double the cell, at the zone-boundary point q = (0, 0, 1), is 20 cm⁻¹, moving the atoms mostly along b, with 50% of its kinetic energy on Pd (33% on Pd2 and 17% on Pd1), 30% on Rb and 19% on S. Under 40 cm⁻¹ the fit can be off by tens of cm⁻¹, and can hide a weak instability. A mode can be low because its atoms are heavy, so these shares needn't show which atom is held most loosely.", "A separate calculation of its harmonic spectrum, by frozen waves, found no imaginary mode at its own wavevectors."]}, "run_times": {"this_property": ["Drawing of randomly displaced supercells: 1 s on 4 vCPUs (AMD EPYC).", "r²SCAN single point, 74 runs: from 9 s (45 atoms, 6 k-points) to 18 s (45 atoms, 12 k-points) on 16 vCPUs (AMD EPYC), summing to 15 min.", "r²SCAN single point, 62 runs: from 12 s (27 atoms, 2×2×2 k-mesh) to 38 s (36 atoms, 2×2×2 k-mesh) on 4 vCPUs (AMD EPYC), summing to 25 min.", "r²SCAN DFPT permittivity and Born charges with their ground state (9 atoms, 5×5×5 k-mesh, further k-points of its own for the field's response): 17 s on 16 vCPUs (AMD EPYC).", "phono3py and FourPhonon, phonon Boltzmann transport with three-phonon scattering and randomly sampled four-phonon processes, after a fit of force constants to given forces (9 atoms, 1,100 three-phonon q-points): 5.8 min on 16 vCPUs (AMD EPYC).", "Together these used 7.4 vCPU-hours."]}}